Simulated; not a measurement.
{"formula": "La5AuSe8", "space_group": "I-4", "property": "Mössbauer parameters", "of": {"nucleus": "197Au"}, "method": {"name": "r²SCAN+rVV10", "program": "dft", "known_error": "Those of linear gold(I) were 11 to 38% too small, and those of square-planar gold(III) up to 1.9 mm/s off, most of all where the measured one is near zero."}, "notes": ["Spin–orbit coupling is left out, which can move the gradients at and beside Au. In our tests it moved some heavy elements' by next to nothing, and Bi's in Bi₂Se₃ by over half.", "The line was fitted to shifts from −1.47 to +2.45 mm/s, so one outside that range may be further off."], "caution": "The crystal's structure or ground state is in some doubt; see the notes after the results.", "structure": {"cell": {"a": 8.951, "c": 9.176}, "sites": [["La", "2a", 0, 0, 0], ["La", "8g", 0.1308, 0.251, 0.6148], ["Au", "2c", 0, 0.5, 0.25], ["Se", "8g", 0.0632, 0.1876, 0.2927], ["Se", "8g", 0.0802, 0.3169, 0.9303]], "relaxed_in": "r²SCAN+rVV10", "starting_structure": "a calculated one from the Alexandria database"}, "values": {"sites": {"Au": {"isomer_shift_mm_per_s": null, "quadrupole_splitting_mm_per_s": 1.77, "Vzz_1e21_V_per_m2": 16.7, "asymmetry": 0, "Vzz_axis": "along c"}}}, "ground_state": {"method": "r²SCAN+rVV10", "program": "dft", "energy_above_hull_meV_per_atom": 87, "magnetic_order": "none"}, "notes_on_the_results": {"notes": ["The parameters are for atoms at rest. Velocities are for the γ ray of 77.3 keV. The splitting has the sign of eQVzz, for the ground level's tabulated quadrupole moment Q of +547 mb (Stone, IAEA, INDC(NDS)-0833, 2021).", "At Au the isomer shift comes out as −4.21 mm/s.", "By Löwdin's projections in the DFT code, Au's d orbitals hold 9.85 electrons, and dxy + dx²−y² − (dxz + dyz)/2 − dz² is −0.02, with z along the axis of Vzz. These counts move charge from anions to cations, so they compare only between sites with like neighbours, and to about 0.03 electron. A positive imbalance makes Vzz more positive, but uneven p orbitals, which aren't counted, often outweigh it.", "The isomer shift is against a source in Pt, from the density at the nucleus by a straight line that is fitted to the measured shifts of 12 sites. It misses those by nearly a fifth of their range, so the shift isn't given as a value.", "The remaining notes are on the crystal's structure and ground state.", "At its size, the gap in r²SCAN+rVV10 is typically 20 to 40% too narrow, by our tests, and can be under half the real one."]}, "run_times": {"this_property": ["r²SCAN+rVV10 single point with electric field gradients (14 atoms, 108 k-points): 62 s on 4 vCPUs (Intel Xeon).", "r²SCAN+rVV10 single point (14 atoms, 108 k-points): 46 s on 4 vCPUs (AMD EPYC).", "Together these used 7.2 vCPU-minutes."]}}